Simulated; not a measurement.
{"formula": "CdTiO3", "space_group": "R-3", "property": "orbital make-up of the electronic states", "method": {"name": "r²SCAN, with Löwdin's projections of the states", "program": "our DFT code", "known_error": "In our tests on 61 crystals, our DFT code and VASP agreed within 0.05 eV on a centre and 1 point on a share nine times in ten, but another choice of orbitals often changes a share by 10 to 60% of itself, and typically moves a centre by 0.1 eV, or by 0.3 for an early metal's d and 0.7 for a metal's p."}, "notes": ["Our DFT code projects the states on free atoms' orbitals, made orthogonal by Löwdin's method, and our own script averages over energy, so counts and shares are approximate.", "A shell's centre is the mean energy of the middle 80% of its filled states, over all its element's atoms, and its marks are the means around their 10% and 90% points. Its count includes its share of the bonds, so a formally empty shell has one too.", "What a shell has below the lowest energy that is counted, as in the 2s bands of N, O and F, is left out, so its count can be short.", "In our tests against measurement (in arXiv:1505.05245 and arXiv:2007.11150), r²SCAN put the d states of Zn and Cd 1.6 to 3.2 eV too high.", "Energies are from the valence-band top, and states are counted down to −12 eV, or −17 for Cd 4d. A shell may have gaps between its marks, so its centre is a mean and needn't be a level. Weight in a distant band can pull a mark far out, and the centre too.", "The shares of the highest filled and the lowest empty state are means over any states that are degenerate with them. Those within 0.3 eV can differ, since a flatter band nearby can outweigh that state.", "The rest of the states lies in shells that aren't named, such as most elements' outer s, or in no orbital, as between the atoms. Most metals' empty p shells aren't projected on, so their neighbours' counts and shares take in part of that weight.", "The remaining notes are on the crystal's structure and ground state.", "In a wide-gap oxide of Ti, V, Nb, Ta, Mo or W, the gap in r²SCAN is typically 0 to 15% below the measured edge of absorption, by our tests."], "values": {"filled_shells": {"Cd 4d": {"electrons_per_atom": 9.9, "centre_eV": -6.21, "lower_mark_eV": -6.6, "upper_mark_eV": -4.3}, "Ti 3d": {"electrons_per_atom": 2.0, "centre_eV": -2.68, "lower_mark_eV": -4.6, "upper_mark_eV": -0.9}, "O 2p": {"electrons_per_atom": 5.0, "centre_eV": -1.98, "lower_mark_eV": -4.5, "upper_mark_eV": -0.4}}, "shares_within_0.3_eV_of_the_valence_band_top_percent": {"O 2p": 88, "Cd 4d": 6, "Ti 3d": 3, "the rest": 2}, "shares_within_0.3_eV_of_the_conduction_band_bottom_percent": {"Ti 3d": 69, "O 2p": 7, "the rest": 23}, "shares_of_the_highest_filled_state_percent": {"O 2p": 91, "Cd 4d": 6, "Ti 3d": 2, "the rest": 2}, "shares_of_the_lowest_empty_state_percent": {"Ti 3d": 62, "O 2p": 6, "the rest": 31}}, "structure": {"cell": {"a": 5.247, "c": 14.866}, "sites": [["Cd", "6c", 0, 0, 0.1368], ["Ti", "6c", 0, 0, 0.3505], ["O", "18f", 0.0112, 0.3896, 0.9259]], "relaxed_in": "r²SCAN", "starting_structure": "a calculated one from the Materials Project"}, "ground_state": {"method": "r²SCAN", "program": "our DFT code", "energy_above_hull_meV_per_atom": 0, "magnetic_order": "none"}, "run_times": {"this_property": ["Our DFT code, r²SCAN single point with density of states (10 atoms, 6×6×6 k-mesh, 13×13×13 k-mesh for the density of states): 14 s on 16 vCPUs (AMD EPYC)."]}}